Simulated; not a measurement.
{"formula": "Ca2Mn2Si4O11(OH)4·2H2O", "space_group": "C2", "property": "effective masses", "method": {"name": "r²SCAN+U without spin–orbit coupling or phonons, as the bare bands' conductivity masses, averaged over each edge's carriers at 300 K", "program": "The DFT code and BoltzTraP2 26.3.1"}, "notes": ["A carrier's mass is the harmonic mean over directions.", "The distance to the next band is the least at one k-point, among the states within 0.1 eV of the edge.", "A density-of-states mass is that of one band with both spins which would hold as many carriers.", "The moments are held in their order, which a real crystal may have lost at 300 K. Another order, even of nearly the same energy, can halve or double a heavy mass.", "Values are capped at 50 mₑ. A heavier mass is only rough, and the interpolation's noise can make it far too light.", "These masses can depend strongly on the U, and with the same U two codes differed by a quarter in one of our tests. Real carriers in such a crystal may hop as small polarons, which are left out.", "Coordinates of k are in the reciprocal axes of the conventional cell.", "The remaining notes are on the crystal's structure and ground state.", "In our tests on oxides, the gap in r²SCAN with a U missed measured ones by 0.5 eV on average, and was about as often too wide as too narrow.", "r²SCAN+U can choose the wrong magnetic order, or give one to a crystal that really has none."], "caution": "Some of these results are doubtful; see the notes after them.", "values": {"electron_mass_mₑ": 13, "electron_masses_by_direction_mₑ": {"along b": 4.5, "along [10−1]": "over 50", "at 15° from [101]": "over 50"}, "electron_density_of_states_mass_mₑ": 9.1, "effective_density_of_conduction_states_at_300_K_per_cm3": 6.9e+20, "conduction_bottom_at": "Γ", "distance_to_the_next_conduction_band_of_its_spin_eV": 0.28, "distance_to_the_conduction_bottom_of_the_other_spin_eV": 1.51, "hole_mass_mₑ": 2.5, "hole_masses_by_direction_mₑ": {"along b": 1.2, "along a": 2.6, "along c": "over 50"}, "hole_density_of_states_mass_mₑ": 2.1, "effective_density_of_valence_states_at_300_K_per_cm3": 7.4e+19, "valence_top_at": "zone-boundary point k = (0, 0, 0.5)", "distance_to_the_next_valence_band_of_its_spin_eV": 0.49, "distance_to_the_valence_top_of_the_other_spin_eV": 1.42}, "structure": {"cell": {"a": 9.089, "b": 6.194, "c": 11.987, "beta": 90.89}, "sites": [["Ca", "4c", 0.2006, 0, 0.7538], ["Mn", "4c", 0.2489, 0.7571, 0.4984], ["H", "4c", 0.1148, 0.01, 0.3747], ["H", "4c", 0.0869, 0.8563, 0.1875], ["H", "4c", 0.1283, 0.095, 0.1743], ["H", "4c", 0.2199, 0.253, 0.9817], ["Si", "4c", 0.0348, 0.5069, 0.6522], ["Si", "4c", 0.1054, 0.5244, 0.8951], ["O", "2a", 0, 0.5618, 0], ["O", "4c", 0.0088, 0.5161, 0.2124], ["O", "4c", 0.0601, -0.0026, 0.2148], ["O", "4c", 0.1273, 0.5027, 0.4046], ["O", "4c", 0.1282, 0.7249, 0.629], ["O", "4c", 0.1393, 0.009, 0.4541], ["O", "4c", 0.1324, 0.2906, 0.6347], ["O", "4c", 0.1853, 0.2844, 0.9035], ["O", "4c", 0.2237, 0.7144, 0.8852]], "relaxed_in": "r²SCAN+U (U = 1.7 eV on Mn)", "starting_structure": "a calculated one from the Materials Project"}, "ground_state": {"method": "r²SCAN+U", "program": "dft", "energy_above_hull_meV_per_atom": 15, "magnetic_order": "ferromagnetic", "kind_of_order_is_decided_in_this_method": false}, "notes_on_the_results": {"notes": ["Electrons, whose edge lies at Γ: 4.49 mₑ along b, 170 along [10−1] and 420 at 15° from [101], with a harmonic mean of 13.0. Their density-of-states mass, that of one band with both spins which would hold as many carriers as all their valleys do, is 9.14 mₑ. At the edge's own wavevector, the next band of its spin lies 0.63 eV higher. Among the states within 0.1 eV of the edge, that vertical distance falls to about 0.28 eV. The other spin's edge lies about 1.51 eV higher.", "The valence band comes within 0.02 eV of its top at Γ too.", "Holes, whose edge lies at the zone-boundary point k = (0, 0, 0.5): 1.20 mₑ along b, 2.60 along a and over 100000 along c, with a harmonic mean of 2.47. Their band comes within 0.02 eV of that edge at Γ, where the gap counts as direct. Their density-of-states mass, that of one band with both spins which would hold as many carriers as all their valleys do, is 2.06 mₑ. At the edge's own wavevector, the next band of its spin lies 0.63 eV lower. Among the states within 0.1 eV of the edge, that vertical distance falls to about 0.49 eV. The other spin's edge lies about 1.42 eV lower.", "The gap of these bands, 1.59 eV, is well under HSE06's, 3.18, but HSE06 can overstate the gaps of such compounds, so either may be the nearer.", "The remaining notes are on the crystal's structure and ground state.", "The magnetic order is undecided, since the lowest states are too close to rank with confidence.", "The gap depends on the order: in r²SCAN+U and on the same k-points, another state, with opposed spins and no net moment, has a gap that is 0.15 eV wider."], "on_the_method": {"known_error": "We have no test on magnets or on bands as narrow as its electrons', whose masses depend strongly on the functional and the U, and whose real carriers often hop as small polarons."}}, "run_times": {"this_property": ["r²SCAN+U single point with band energies, 6 runs (33 atoms, 120 k-points, spin-polarised): from 34 s (bands at 2 k-points) to 3.5 min (bands at 320 k-points) on 16 vCPUs (AMD EPYC), summing to 13 min.", "BoltzTraP2, band interpolation and Boltzmann transport (33 atoms, 4 bands, 573 irreducible k-points): 5 s on 4 vCPUs (AMD EPYC).", "Together these used 3.4 vCPU-hours."]}}